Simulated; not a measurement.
{"formula": "TlIn2F7", "space_group": "Cmmm", "property": "orbital make-up of the electronic states", "method": {"name": "r²SCAN, with Löwdin's projections of the states", "program": "our DFT code", "known_error": "In our tests on 61 crystals, our DFT code and VASP agreed within 0.05 eV on a centre and 1 point on a share nine times in ten, but another choice of orbitals often changes a share by 10 to 60% of itself, and typically moves a centre by 0.1 eV, or by 0.3 for an early metal's d and 0.7 for a metal's p."}, "notes": ["Our DFT code projects the states on free atoms' orbitals, made orthogonal by Löwdin's method, and our own script averages over energy, so counts and shares are approximate.", "A shell's centre is the mean energy of the middle 80% of its filled states, over all its element's atoms, and its marks are the means around their 10% and 90% points. Its count includes its share of the bonds, so a formally empty shell has one too.", "What a shell has below the lowest energy that is counted, as in the 2s bands of N, O and F, is left out, so its count can be short.", "Energies are from the valence-band top, and states are counted down to −12 eV, or −17 for Tl 6s and In 5s. A shell may have gaps between its marks, so its centre is a mean and needn't be a level. Weight in a distant band can pull a mark far out, and the centre too.", "The shares of the highest filled and the lowest empty state are means over any states that are degenerate with them. Those within 0.3 eV can differ, since a flatter band nearby can outweigh that state.", "The rest of the states lies in shells that aren't named, such as most elements' outer s, or in no orbital, as between the atoms.", "These states are calculated without spin–orbit coupling, which would split In 5p and Tl 6p.", "The remaining notes are on the crystal's structure and ground state.", "Without spin–orbit coupling, the gap in r²SCAN of a halide of Tl or Pb is typically about 10% too narrow."], "values": {"filled_shells": {"Tl 6s": {"electrons_per_atom": 1.9, "centre_eV": -1.34, "lower_mark_eV": -4.0, "upper_mark_eV": -0.1}, "Tl 6p": {"electrons_per_atom": 0.3, "centre_eV": -2.83, "lower_mark_eV": -3.9, "upper_mark_eV": -1.8}, "In 5s": {"electrons_per_atom": 0.4, "centre_eV": -5.51, "lower_mark_eV": -6.3, "upper_mark_eV": -3.7}, "In 5p": {"electrons_per_atom": 0.5, "centre_eV": -3.73, "lower_mark_eV": -4.9, "upper_mark_eV": -2.5}, "F 2p": {"electrons_per_atom": 5.6, "centre_eV": -2.64, "lower_mark_eV": -4.6, "upper_mark_eV": -1.5}}, "shares_within_0.3_eV_of_the_valence_band_top_percent": {"Tl 6s": 60, "F 2p": 38, "In 5p": 1, "the rest": 1}, "shares_within_0.3_eV_of_the_conduction_band_bottom_percent": {"In 5s": 50, "Tl 6p": 17, "F 2p": 14, "In 5p": 3, "Tl 6s": 3, "the rest": 12}, "shares_of_the_highest_filled_state_percent": {"Tl 6s": 63, "F 2p": 36}, "shares_of_the_lowest_empty_state_percent": {"In 5s": 71, "F 2p": 13, "Tl 6s": 5, "the rest": 11}}, "structure": {"cell": {"a": 6.678, "b": 10.991, "c": 4.168}, "sites": [["Tl", "2a", 0, 0, 0], ["In", "4j", 0, 0.308, 0.5], ["F", "2c", 0.5, 0, 0.5], ["F", "4i", 0, 0.2983, 0], ["F", "8q", 0.1889, 0.1453, 0.5]], "relaxed_in": "r²SCAN", "starting_structure": "a calculated one from the Alexandria database"}, "ground_state": {"method": "r²SCAN", "program": "our DFT code", "energy_above_hull_meV_per_atom": 0, "magnetic_order": "none"}, "run_times": {"this_property": ["Our DFT code, r²SCAN single point with density of states (10 atoms, 150 k-points, 1,300-point k-mesh for the density of states): 13 s on 16 vCPUs (Intel Xeon)."]}}